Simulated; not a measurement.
{"material": "amorphous Si₂₉Ga₈Te₆₃", "nominal_atomic_percent": {"Ga": 8.0, "Si": 29.0, "Te": 63.0}, "how_its_cells_were_made": "A learned potential (a NEP) cooled 6 melts of about 100 atoms (starting temperature 1200 K) at 0.7 K/ps, under 0.3 GPa, and another, PET-MAD, annealed them. VASP, in r²SCAN+rVV10 without spin, then relaxed each glass's atoms and volume at 0 K. The melts were cooled under a load, which was chosen to bring six trial glasses near their measured densities. So fast a quench leaves more disorder than a real glass has, and the composition may really crystallise or unmix.", "cell": "Number 6 of 6. One cell's values scatter about the glass's.", "atoms_in_the_cell": {"Ga": 8, "Si": 29, "Te": 63}, "structure": {"method": "A learned potential's quench, last relaxed in r²SCAN+rVV10 by our DFT code.", "cubic_cell_side_angstrom": 15.021, "positions_angstrom": {"Ga": [[3.87, 4.81, 12.53], [7.1, 9.51, 0.88], [6.25, 8.71, 12.16], [8.73, 14.88, 4.54], [12.77, 1.44, 8.63], [1.74, 14.69, 1.35], [4.94, 12.52, 5.54], [11.05, 0.42, 11.99]], "Si": [[14.1, 2.39, 14.2], [14.74, 14.74, 4.71], [11.47, 2.24, 5.29], [6.79, 2.77, 2.65], [12.3, 5.05, 15.01], [4.63, 4.93, 5.21], [0.49, 9.94, 8.23], [4.5, 4.88, 1.24], [3.66, 10.68, 10.42], [14.09, 8.21, 3.53], [12.36, 12.36, 13.86], [12.04, 1.3, 13.99], [14.32, 13.64, 6.75], [6.54, 12.74, 8.32], [8.03, 11.21, 4.03], [13.03, 5.77, 12.91], [6.55, 12.28, 2.55], [4.34, 11.65, 2.15], [3.9, 2.62, 0.76], [11.87, 6.94, 9.52], [7.28, 0.26, 10.94], [6.46, 2.47, 10.43], [6.12, 5.75, 8.54], [5.74, 11.85, 10.34], [4.01, 4.71, 8.87], [14.13, 8.99, 14.84], [14.37, 8.01, 7.45], [12.17, 7.75, 6.49], [12.02, 9.06, 0.77]], "Te": [[3.01, 9.45, 8.27], [3.47, 6.34, 14.54], [12.09, 13.11, 11.48], [10.51, 6.17, 7.59], [7.62, 7.68, 14.12], [9.12, 1.7, 2.5], [6.18, 3.62, 12.71], [6.87, 10.86, 6.46], [2.65, 4.71, 6.77], [10.43, 3.92, 3.65], [0.09, 13.21, 2.71], [7.54, 12.09, 0.29], [4.52, 9.28, 1.45], [2.09, 2.04, 2.38], [14.24, 3.94, 1.19], [1.29, 14.73, 8.04], [5.92, 1.18, 0.89], [13.2, 3.21, 6.75], [4.7, 14.18, 7.47], [0.82, 0.55, 13.9], [0.85, 7.95, 5.35], [10.84, 6.82, 1.06], [9.46, 1.32, 6.55], [8.45, 8.91, 3.16], [7.87, 3.95, 8.96], [3.26, 2.13, 13.31], [1.78, 0.98, 5.51], [14.46, 7.85, 12.62], [10.85, 2.19, 10.14], [3.74, 9.39, 12.57], [14.98, 11.32, 6.14], [12.16, 14.02, 7.8], [14.77, 10.88, 10.42], [10.07, 12.68, 4.15], [12.56, 6.37, 4.43], [6.14, 14.33, 3.92], [12.54, 10.16, 3.04], [4.15, 2.26, 9.47], [11.68, 9.53, 9.46], [12.63, 0.67, 3.69], [7.01, 5.06, 1.6], [7.66, 10.87, 11.55], [10.87, 6.08, 11.64], [11.11, 10.05, 6.76], [5.08, 14.07, 11.44], [14.29, 6.16, 9.19], [11.92, 14.25, 0.5], [0.54, 7.8, 1.54], [0.1, 1.48, 9.81], [14.52, 3.83, 12.15], [14.71, 11.43, 14.38], [3.29, 5.77, 3.26], [2.96, 11.48, 4.25], [10.74, 10.41, 14.1], [6.29, 6.58, 6.13], [8.62, 0.13, 13.03], [3.5, 13.13, 0.26], [1.95, 12.53, 10.79], [6.73, 7.93, 9.65], [8.55, 14.06, 9.11], [10.52, 3.33, 14.42], [2.75, 6.01, 10.59], [5.63, 2.62, 4.91]]}}, "density": {"method": "The volume that VASP's r²SCAN+rVV10 gave after the learned potential's quench.", "known_error": "It was about 4% under the measured density in 32 chalcogenide glasses and films.", "g_per_cm3": 4.61}, "thermal_conductivity": {"method": "Calculated by the harmonic theory of Allen and Feldman, in r²SCAN+rVV10 without spin, by our plane-wave PAW DFT code. That relaxed the cell's atoms again at its volume, to 0.003 eV/Å, and found its force constants by perturbation theory, at 420 eV and Γ. They were interpolated to 4×4×4 wavevectors. The long-ranged forces of the Born charges are left out in this cell, where the filled and empty levels at that k-point, which may be a defect's, lie within 0.5 eV, and the levels there are smeared by 0.05 eV. A mode's diffusivity sums its couplings to the others by the heat flux, and we gave that sum's delta function a Gaussian's standard deviation of 0.35 meV, which is four spacings of the lower half of the modes. The modes have Bose–Einstein statistics, and the structure is frozen at every temperature. Anharmonicity, the long free paths of sound waves, any electrons' heat and a film's interfaces are left out.", "known_error": "It usually reads low, and it failed its check on changes. For about 35 chalcogenide glasses and films at room temperature, it gave a median of about 0.75 of the measured value, and 0.6 to 1.15 for eight in ten. Most bulk selenides read about 0.7, as did Ge₂Sb₂Te₅, the best-measured film, while one laboratory's films and two Te-rich glasses mostly read high. It followed the changes among bulk Ge–Ga–Se glasses, but among like tellurides it did worse than assuming none. Other temperatures are unchecked, and many such glasses soften or crystallise below 600 K.", "at_300_k_w_per_m_k": 0.129, "along_x_y_and_z_at_300_k_w_per_m_k": [0.0887, 0.143, 0.156], "by_temperature_w_per_m_k": {"100 K": 0.116, "150 K": 0.123, "200 K": 0.126, "250 K": 0.128, "300 K": 0.129, "400 K": 0.131, "500 K": 0.131, "600 K": 0.131}}, "run_times": ["r²SCAN+rVV10 relaxation, perturbation theory and Allen–Feldman sums in our DFT code (100 atoms): 3,180 s on 16 vCPUs (AMD EPYC)."]}